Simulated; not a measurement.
{"formula": "Ag2GeS3", "space_group": "Cmc2_1", "property": "point defect", "of": {"defect": "P on S's site", "site": ["S", "4a", 0, 0.3592, 0.8348]}, "method": {"name": "HSE06 supercell at one k-point, with the atoms held where r²SCAN left them after a search in PBEsol, and corrected for its size", "program": "VASP 6.6.1, with our DFT code for the band gap and the permittivities, and pydefect 0.10.1 for the correction", "known_error": "Only two deep acceptors' levels were checked, which were 0.06 and 0.13 eV deeper than measured."}, "notes": ["Only the nearest neighbours are listed, so longer bonds may be left out.", "The remaining notes are on the crystal's structure and ground state.", "r²SCAN puts Cu's and Ag's filled d levels too high, so such a compound's gap is typically 0.6 to 1.1 eV too narrow, and can close."], "caution": "Some of these results are doubtful; see the notes after them.", "values": {"host_band_gap_eV": 1.64, "stable_charges": [0, -1], "transition_levels": [{"charges": "0/-1", "above_valence_band_eV": null, "below_conduction_band_eV": null}]}, "structure": {"cell": {"a": 11.814, "b": 7.04, "c": 6.451}, "sites": [["Ag", "8b", 0.1549, 0.1475, 0], ["Ge", "4a", 0, 0.3407, 0.4713], ["S", "4a", 0, 0.3592, 0.8348], ["S", "8b", 0.1565, 0.1956, 0.3889]], "relaxed_in": "r²SCAN", "starting_structure": "a calculated one from the Materials Project"}, "ground_state": {"method": "r²SCAN", "program": "our DFT code", "energy_above_hull_meV_per_atom": 5, "magnetic_order": "none"}, "notes_on_the_results": {"notes": ["Charges from +1 to −1 were calculated, in a supercell of 48 atoms whose images lie 9.5 Å apart. There, at one mean-value k-point, away from Γ, VASP relaxed ten defect structures with PBEsol, and then, with r²SCAN, the best at each charge that the defect held. A relaxation stops, often at its first step in the second functional, once it is predicted to gain under 4 meV more in the first or 8 meV in the second, and that gain is counted. One that runs out of steps may have up to 50 meV left. The size correction (after Kumagai and Oba) uses a static permittivity of 9.7 to 11.6 by axis. Of two sites it is on the one that is lowest at a charge of −1, by 0.64 eV in PBEsol. Its other charges were started only there, and on another site its levels may differ.", "VASP then ran HSE06 on three of the defect's structures and on the perfect cell, with the atoms held. Those are the states that were stable in r²SCAN or might become so, and the hybrid hasn't tested any other charge. The valence-band top is the perfect cell's highest level, moved by r²SCAN's step from its k-point to the true top, and the gap of 1.6 eV is HSE06's by our DFT code.", "A carrier that is widely spread in r²SCAN isn't shown to be localised in the hybrid. In so small a cell its exchange with itself and the size correction then make its level too deep, so that isn't settled. In our tests such acceptors came out 0.15 to 0.35 eV deeper than measured.", "As the Fermi level rises through the gap, the defect's charge goes from 0 to −1. (0/−1) isn't settled, and came out 0.56 eV above the valence-band top and 1.07 eV below the conduction-band bottom. No positive state was found to be stable in the gap (though the crossing (+1/0) lies only 0.21 eV inside the valence band).", "Counting from the valence-band top, the study from r²SCAN's energies, in the same gap, has (+1/0) at 0.13 eV; (0/−1) at 0.25 eV. Not all of that study's levels are settled.", "At a charge of −1, it has 2 Ge at 2.29 Å and 2 Ag at 2.42 Å, where S had 2 Ge at 2.29 to 2.35 Å and 2 Ag at 2.59 Å. At a charge of 0, with one unpaired electron and 34% of the atoms' spin on one P, it has 2 Ge at 2.32 to 2.35 Å and 2 Ag at 2.44 Å, where S had 2 Ge at 2.29 to 2.35 Å and 2 Ag at 2.59 Å.", "The remaining notes are on the crystal's structure and ground state.", "The crystal lies 5 meV per atom above another structure of this formula, one from our own calculations in space group Cc."]}, "run_times": {"this_property": ["Our DFT code, r²SCAN single point (12 atoms, 36 k-points): 9 s on 4 vCPUs (AMD EPYC).", "Our DFT code, HSE06 single point with band energies (12 atoms, 64 k-points, bands at 1 k-point): 72 s on 16 vCPUs (AMD EPYC).", "Our DFT code, r²SCAN single point with band energies (12 atoms, 105 k-points, bands at 4 k-points): 18 s on 4 vCPUs (AMD EPYC).", "Our DFT code, r²SCAN DFPT Γ-point phonons, permittivity and Born charges with their ground state (12 atoms, 96 k-points, further k-points of its own for the field's response): 1.7 min on 16 vCPUs (AMD EPYC).", "pydefect, finite-size charge corrections, 11 runs: 2 to 3 s each on 4 vCPUs, summing to 23 s.", "Its runs, timed or not, include those on the perfect crystal, and the semilocal search for the defect's structures."]}}